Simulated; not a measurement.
{"formula": "Cu3Au", "space_group": "Pm-3m", "property": "the elastic constants, and the bulk, shear and Young's moduli", "method": {"name": "small strains, starting from the crystal as relaxed in revTPSS", "program": "VASP 6.6.1", "run_in": "revTPSS", "as_run": ["VASP strained the relaxed crystal, in revTPSS."], "in_general": "The cell is strained slightly along each independent direction, its atoms are relaxed, and the elastic constants are read from the stresses, in the ground state's own method and magnetic order. The moduli are Hill's means for a dense polycrystal at 0 K. They say how a perfect crystal gives at first, and nothing of when it yields or breaks. Our DFT code, VASP or ABINIT gives the forces and stresses, and our own scripts fit the constants to them. Outside our DFT code they also relax the atoms, and they correct VASP's stress for its cutoff.", "caveats": ["It also exists as a random alloy. This is the ordered form, which has the same cubic axes."]}, "notes": ["VASP strained the relaxed crystal, in revTPSS."], "values": {"bulk_modulus_in_GPa": 175, "shear_modulus_in_GPa": 61, "Young's_modulus_in_GPa": 164}, "structure": {"cell": {"a": 3.709}, "sites": [["Cu", "3c", 0, 0.5, 0.5], ["Au", "1a", 0, 0, 0]], "relaxed_in": "revTPSS", "starting_structure": "a measured one from the Crystallography Open Database"}, "notes_on_the_results": {"notes": ["Elastic constants in GPa (atoms relaxed under strains of about 2%): C₁₁ = 221, C₁₂ = 153, C₄₄ = 90.2.", "A polycrystal, by Hill's mean: bulk modulus 175 GPa, shear modulus 61.0 GPa, Young's modulus 164 GPa, Poisson's ratio 0.34."]}, "run_times": {"this_calculation": ["The learned potential PET-OMat, finite-difference Hessian to precondition DFT's relaxation, 2 runs (4 atoms): 1 s each on 4 vCPUs (Intel Xeon).", "VASP, revTPSS relaxation in a fixed cell for the elastic constants, 2 runs (4 atoms, 20×20×20 k-mesh, 1 step): 4.9 to 5.2 min each on 32 vCPUs.", "Together these used 5.4 vCPU-hours."]}}